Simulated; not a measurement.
{"formula": "TiZn2Ga", "space_group": "P4/mmm", "property": "electric field gradients and quadrupole couplings", "method": {"name": "r²SCAN", "program": "dft", "known_error": "In our tests on 74 crystals, 83 quadrupole couplings of various elements lay typically 10% from the measured ones, and within 25% four times in five, though small ones can be far off."}, "notes": ["The gradients are for atoms at rest. Vzz is the tensor's principal value of largest size. A coupling is the size of eQVzz/h, for the isotope's tabulated quadrupole moment Q (Stone, IAEA, INDC(NDS)-0833, 2021)."], "caution": "Some of these results are doubtful; see the notes after them.", "values": {"sites": {"Ti": {"Vzz_1e21_V_per_m2": 0.26, "asymmetry": 0.0, "isotope": "49Ti", "quadrupole_coupling_size_MHz": 1.57, "highest_NQR_line_MHz": 0.336}, "Zn": {"Vzz_1e21_V_per_m2": 4.47, "asymmetry": 0.22, "isotope": "67Zn", "quadrupole_coupling_size_MHz": 13.2, "highest_NQR_line_MHz": 3.92}, "Ga": {"Vzz_1e21_V_per_m2": 8.51, "asymmetry": 0.0, "Vzz_axis": "along c", "isotope": "69Ga", "quadrupole_coupling_size_MHz": 35.2, "highest_NQR_line_MHz": 17.6}}}, "structure": {"cell": {"a": 3.837, "c": 3.98}, "sites": [["Ti", "1a", 0, 0, 0], ["Zn", "2e", 0, 0.5, 0.5], ["Ga", "1c", 0.5, 0.5, 0]], "relaxed_in": "r²SCAN", "starting_structure": "a calculated one from the Open Quantum Materials Database"}, "ground_state": {"method": "r²SCAN", "program": "dft", "energy_above_hull_meV_per_atom": 0, "magnetic_order": "none"}, "notes_on_the_results": {"notes": ["By Löwdin's projections, Ga's p orbital along the axis of Vzz holds 0.98 electrons, and the two across it 1.06 each on average. These counts move charge from anions to cations, so they compare only between sites with like neighbours, and to about 0.03 electron. In our tests an imbalance of under 0.2 electron followed the gradient poorly.", "At Ti and Zn, a coarser mesh of k-points may change the gradient by up to a quarter, or by 0.04 × 10²¹ V/m² where it is small."]}, "run_times": {"this_property": ["r²SCAN single point with electric field gradients (4 atoms, 16,758 k-points): 15 s on 16 vCPUs (AMD EPYC).", "r²SCAN single point with electric field gradients (4 atoms, 6,300 k-points): 26 s on 4 vCPUs (AMD EPYC).", "r²SCAN single point (4 atoms, 3,456 k-points): 24 s on 4 vCPUs (AMD EPYC).", "Together these used 7.3 vCPU-minutes."]}}